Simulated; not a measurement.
{"formula": "Mn6Ga2N", "space_group": "P4/mmm", "property": "magnetic moments under pressure", "method": {"name": "r²SCAN, from cells of slightly less and more volume with the shape and atoms relaxed, at 0 K", "program": "dft", "known_error": "In our tests of r²SCAN on three strongly magnetic metals, the net moment's fall with pressure was within 12% of the measured one in two of them, but three times too small in YFe₂, and in 29 crystals whose d ln m/d ln V was 1 or more, another meta-GGA found no magnetic order in half, and typically differed by a factor of two in the rest."}, "notes": ["r²SCAN can give V, Cr or Mn moments that are too large, or that the real metal lacks, and may then make it far too soft. In one test, on ten metals in which a third or more of the atoms were of those elements and had at least 1 μB, three bulk moduli were 24 to 43% below the measured ones, and the rest within 18%.", "The remaining notes are on the crystal's structure and ground state.", "r²SCAN can give a metal moments that are too large, or that the real one lacks, and can choose the wrong order.", "r²SCAN's large moments on Mn made several metals' volumes over 5% too large in our tests."], "structure": {"cell": {"a": 3.992, "c": 7.694}, "sites": [["Mn", "2e", 0, 0.5, 0.5], ["Mn", "2f", 0, 0.5, 0], ["Mn", "2g", 0, 0, 0.2588], ["Ga", "2h", 0.5, 0.5, 0.2608], ["N", "1a", 0, 0, 0]], "relaxed_in": "r²SCAN", "starting_structure": "a calculated one, made by putting other elements into a structure from the Materials Project or the Crystallography Open Database and relaxing it with the learned potential PET-OMat"}, "values": {"log_moment_slope_with_log_volume": 0.72, "hydrostatic_bulk_modulus_GPa": 85.1}, "ground_state": {"method": "r²SCAN", "program": "dft", "energy_above_hull_meV_per_atom": 17, "magnetic_order": "ferrimagnetic"}, "notes_on_the_results": {"notes": ["With 2% less and more volume (steps of 0.02 in ln V), and the shape and atoms relaxed, in the same magnetic order, the pressure changes by +1.77 and −1.63 GPa, which is a bulk modulus of 85.1 GPa. Each 1% of volume changes a by 0.30% and c by 0.39%.", "The integral of the spin density's size, which is 2.63 μB per atom, changes by −1.47% when squeezed and by +1.41% when stretched, so d ln m/d ln V is 0.72. The net moment changes by −0.160 and +0.163 μB per formula unit."]}, "run_times": {"this_property": ["r²SCAN relaxation in a fixed cell, 7 runs (9 atoms, 810 k-points, spin-polarised): from 16 s (2 steps) to 23 s (3 steps) on 16 vCPUs (AMD EPYC), summing to 2.3 min."]}}